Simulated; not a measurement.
{"formula": "FeInCr2O8", "space_group": "C2/m", "property": "magnetic ground state among collinear orders", "method": {"name": "r²SCAN+U (U = 2.5 eV on Fe and 1 eV on Cr)", "program": "dft", "known_error": "On oxides and halides with a U in our tests, it told rightly whether a magnet has a net moment or is an antiferromagnet in 158 of 184, missed measured ordered moments by 0.3 μB on average, and gave an order to 10 of 11 that really have none. Its competing phases and elements may have used any of our builds. Put on one zero, their energies agreed within 0.13 meV per atom in nine of ten, but about one magnetic run in fifty ended in another state."}, "notes": ["The moments are spins alone, and a site's is that within a sphere whose radius is about 0.4 of its atom's shortest bond.", "A label such as O1 counts that element's sites, in the structure's order.", "In our tests on oxides, the gap in r²SCAN with a U missed measured ones by 0.5 eV on average, and was about as often too wide as too narrow."], "caution": "Some of these results are doubtful; see the notes after them.", "values": {"magnetic_order": "ferrimagnetic", "kind_of_order_is_decided_in_this_method": false, "net_moment_μB_per_formula_unit": 3.0, "magnetisation_T": 0.23, "site_moments_μB": {"Fe": 3.84, "Cr": -0.7, "O1": 0.1, "O3": 0.08}, "list_of_orders": [{"order": "the ground state's order (spins opposed in all of the Cr–Fe pairs at 3.38 Å, all at 3.44 Å and none of the Cr–Cr pairs at 4.04 Å)", "energy_meV_per_magnetic_atom": -131}, {"order": "spins opposed in all of the Cr–Fe pairs at 3.38 Å, all at 3.44 Å and all of the Cr–Cr pairs at 4.04 Å", "energy_meV_per_magnetic_atom": -130}, {"order": "spins opposed in all of the Cr–Fe pairs at 3.38 Å, none at 3.44 Å and none of the Cr–Cr pairs at 4.04 Å", "energy_meV_per_magnetic_atom": -72}, {"order": "parallel spins", "energy_meV_per_magnetic_atom": 0}]}, "structure": {"cell": {"a": 8.377, "b": 5.595, "c": 6.502, "beta": 90.92}, "sites": [["Fe", "2a", 0, 0, 0], ["In", "2c", 0, 0, 0.5], ["Cr", "4i", 0.358, 0, 0.2459], ["O", "4i", 0.2293, 0, 0.0508], ["O", "4i", 0.2519, 0, 0.4576], ["O", "8j", 0.0271, 0.2423, 0.7618]], "relaxed_in": "r²SCAN+U (U = 2.5 eV on Fe and 1 eV on Cr)", "starting_structure": "a calculated one from the Open Quantum Materials Database"}, "ground_state": {"method": "r²SCAN+U", "program": "dft", "energy_above_hull_meV_per_atom": 88}, "notes_on_the_results": {"notes": ["By their coarse meshes of k-points, the list's energies can be several meV off.", "The magnetic order is undecided, since the lowest states are too close to rank with confidence. One of them has opposed spins and no net moment, and the values are for another. Spins are opposed in all of the Cr–Fe pairs at 3.38 Å and in all at 3.44 Å.", "This is the lowest state found from 26 collinear starts. The list's distances and energies, per Fe or Cr atom, are from rougher runs with fewer k-points, on one structure close to the final one. With the two compared states relaxed and with the full k-points, this state lies 88 meV per Fe or Cr atom below parallel spins. The list leaves out further states, from −58 up.", "In its magnetic order, a distortion shifts atoms by up to 0.01 Å, which is averaged out in the structure that is given.", "The electrons with a U may settle in several states, and this is the lowest that a search found in this cell."]}}